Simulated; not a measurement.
{"formula": "Zr4GaC2Sb", "space_group": "P-6m2", "property": "optical response and colour of a metal", "method": {"name": "r²SCAN", "program": "dft", "known_error": "In our tests on 21 metals, its reflectance near 633 nm missed the measured one by 4 percentage points in the median, but by 19 to 28 in copper, TiN and AuAl₂, and in an earlier test by 38 in VN."}, "notes": ["The spectrum is that of independent particles, without local fields or spin–orbit coupling. The free electrons' damping isn't calculated, but taken as 0.1 eV. The transitions between bands are smeared by 0.1 eV, and their lifetimes, which would smooth peaks and dips, are left out.", "A reflectance is a flat surface's at normal incidence, and the colour is that of its mirror reflection in daylight. They and ε are means over polarisations. The film is free-standing and has that mean ε, and the sunlight is AM1.5G. The sphere is far smaller than the wavelength, and a value for a range is a mean over photon energy. The dip is the lowest clear local minimum from 390 to 750 nm, and its place is only rough.", "The lowest plasmon is taken as the first energy at which ε₁ rises through zero with an ε₂ under 2, or under 5 if that zero is sharp. The strongest peak of energy loss can lie far higher. Over 8 eV ε₁ often grazes zero, so the plasmon can be many eV wide, and another zero could have counted. Its energy hasn't been tested against measurement."], "structure": {"cell": {"a": 3.382, "c": 14.121}, "sites": [["Zr", "2g", 0, 0, 0.3354], ["Zr", "2h", "1/3", "2/3", 0.1588], ["Ga", "1a", 0, 0, 0], ["C", "2i", "2/3", "1/3", 0.2471], ["Sb", "1d", "1/3", "2/3", 0.5]], "relaxed_in": "r²SCAN", "starting_structure": "a calculated one from the Open Quantum Materials Database"}, "values": {"unscreened_plasma_energy_of_free_electrons_eV": 4.09, "least_unscreened_plasma_energy_over_polarisations_eV": 2.39, "polarisation_of_plasmon_and_onset": "across c", "lowest_plasmon_eV": 18.23, "interband_onset_eV": null, "reflectance_percent": {"450 nm": 41, "550 nm": 47, "633 nm": 55, "650 nm": 55}, "permittivity_at_633_nm": {"ε1": -3.1, "ε2": 16}, "dip_in_reflectance": {"wavelength_nm": 430, "reflectance_percent": 39}, "interband_ε2": {"0.5 eV": 67, "0.75 eV": 47, "1 eV": 37, "1.25 eV": 26, "1.5 eV": 21, "2 eV": 15, "3 eV": 12, "5 eV": 10}, "plasmonic_quality_−ε1/ε2_at_633_nm": 0.19, "colour_CIELAB": {"L*": 75, "a*": 3, "b*": 6, "C*": 7}, "sunlight_absorbed_by_an_opaque_piece_percent": 43, "daylight_through_a_10_nm_film_percent": 32, "width_of_hyperbolic_range_eV": 0.0, "absorption_of_a_small_sphere_in_water_um2_per_um3": {"400 to 700 nm": 18, "700 to 1350 nm": 5.5}, "mean_interband_ε2_from_800_to_2500_nm": 38}, "ground_state": {"method": "r²SCAN", "program": "dft", "energy_above_hull_meV_per_atom": 50, "magnetic_order": "none"}, "notes_on_the_results": {"notes": ["The free electrons' plasma energy is 4.09 eV (4.7 across c and 2.4 along c). The plasmon is given for light polarised across c, where the crystal conducts best. That polarisation's ε₁ first rises through zero at 2.74 eV, but with an ε₂ of 9.6 that is too damped to count as a plasmon. The lowest zero that is sharp, or has little loss, is the plasmon at 18.23 eV.", "Up to 8 eV, the mean ε₂ of the transitions between bands has a local peak of 66 at 0.5 eV. For light polarised across c, the ε₂ of the transitions between bands is already over 1 at 0.3 eV, the lowest energy that is looked at, so no onset is given. A clear window, in which it stays under 1 just above the plasmon, is looked for only where the plasmon lies under 5 eV.", "At 633 nm, by axis, ε is −5.3 + 16i across c and 1.4 + 16i along c. Depending on the polarisation, it reflects 58% across c and 49% along c, a contrast of 9 points.", "Between 0.5 and 5 eV, a small sphere of it in water absorbs with its most prominent peak at 2.73 eV, where its cross-section for each volume is 24 μm² per μm³ and ε is −0.09 + 9.7i for the polarisation that absorbs most. By 5 eV that cross-section has risen further, to 48. The sphere's plasmon needs ε₁ near −3.5 and a small ε₂.", "From 1.07 eV to 2.73 eV, ε₁ is negative for one polarisation and positive for another, and that is the widest of several such stretches. But to count as hyperbolic it has to be larger in size than ε₂ in both, and no such range is 0.05 eV wide. Within that stretch it comes nearest at 1.36 eV, where ε is −12 + 27i across c and 6.8 + 21i along c."]}, "run_times": {"this_property": ["r²SCAN single point with independent-particle optics (8 atoms, 507 k-points, 105 bands, k·p interpolation between the k-points): 61 s on 4 vCPUs (AMD EPYC)."]}}